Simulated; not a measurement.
{"formula": "Ni2Cu3Au4", "space_group": "C2/m", "property": "optical response and colour of a metal", "method": {"name": "r²SCAN", "program": "dft", "known_error": "In our tests on 21 metals, its reflectance near 633 nm missed the measured one by 4 percentage points in the median, but by 19 to 28 in copper, TiN and AuAl₂, and in an earlier test by 38 in VN."}, "notes": ["The spectrum is that of independent particles, without local fields or spin–orbit coupling. The free electrons' damping isn't calculated, but taken as 0.1 eV. The transitions between bands are smeared by 0.1 eV, and their lifetimes, which would smooth peaks and dips, are left out.", "A reflectance is a flat surface's at normal incidence, and the colour is that of its mirror reflection in daylight. They and ε are means over polarisations. The film is free-standing and has that mean ε, and the sunlight is AM1.5G. The sphere is far smaller than the wavelength, and a value for a range is a mean over photon energy.", "r²SCAN puts the filled d bands of Cu and Au too high, so any transitions from them begin too low, in a true metal by some tenths of an eV.", "The lowest plasmon is taken as the first energy at which ε₁ rises through zero with an ε₂ under 2, or under 5 if that zero is sharp."], "structure": {"cell": {"a": 8.165, "b": 3.945, "c": 8.011, "beta": 103.32}, "sites": [["Ni", "4i", 0.3231, 0, 0.7691], ["Cu", "2a", 0, 0, 0], ["Cu", "4i", 0.3361, 0, 0.452], ["Au", "4i", 0.0128, 0, 0.3322], ["Au", "4i", 0.3362, 0, 0.1127]], "relaxed_in": "r²SCAN", "starting_structure": "a calculated one from the Alexandria database"}, "values": {"unscreened_plasma_energy_of_free_electrons_eV": 6.03, "least_unscreened_plasma_energy_over_polarisations_eV": 5.91, "polarisation_of_plasmon_and_onset": "none, as they are those of the mean ε", "lowest_plasmon_eV": null, "interband_onset_eV": null, "reflectance_percent": {"450 nm": 56, "550 nm": 62, "633 nm": 66, "650 nm": 66}, "permittivity_at_633_nm": {"ε1": -11, "ε2": 19}, "interband_ε2": {"0.5 eV": 28, "0.75 eV": 25, "1 eV": 25, "1.25 eV": 26, "1.5 eV": 27, "2 eV": 18, "3 eV": 9.5, "5 eV": 5.4}, "plasmonic_quality_−ε1/ε2_at_633_nm": 0.58, "colour_CIELAB": {"L*": 83, "a*": 1, "b*": 6, "C*": 6}, "sunlight_absorbed_by_an_opaque_piece_percent": 33, "daylight_through_a_10_nm_film_percent": 26, "width_of_hyperbolic_range_eV": 0.0, "absorption_of_a_small_sphere_in_water_um2_per_um3": {"400 to 700 nm": 20, "700 to 1350 nm": 4.7}, "mean_interband_ε2_from_800_to_2500_nm": 26}, "ground_state": {"method": "r²SCAN", "program": "dft", "energy_above_hull_meV_per_atom": 75, "magnetic_order": "none"}, "notes_on_the_results": {"notes": ["The free electrons' plasma energy is 6.03 eV (6.1 along b, 6.1 at 3° from c and 5.9 nearly perpendicular to the bc plane). The mean ε₁ first rises through zero at 8.31 eV, but with an ε₂ of 3.0 that is too damped to count as a plasmon. With such a loss a zero counts only if its width is under a fifth of its energy, and this one's width is more than that energy. The mean ε has no plasmon up to 24 eV.", "The mean ε₂ of the transitions between bands is already over 1 at 0.3 eV, the lowest energy that is looked at, so no onset is given.", "The absorption of a small sphere of it in water has no strong, clear peak between 0.5 and 5 eV, but rises to 79 μm² per μm³ by 5 eV. The sphere's plasmon needs ε₁ near −3.5 and a small ε₂.", "From 5.75 eV to 6.88 eV, ε₁ is negative for one polarisation and positive for another. But to count as hyperbolic it has to be larger in size than ε₂ in both, and no such range is 0.05 eV wide. Within that stretch it comes nearest at 6.44 eV, where ε is −0.35 + 4.5i along b and 0.37 + 4.7i at 18° from a."]}, "run_times": {"this_property": ["r²SCAN single point with independent-particle optics (9 atoms, 576 k-points, 144-point k-mesh for the optics, 137 bands, k·p interpolation between the k-points): 40 s on 16 vCPUs (AMD EPYC)."]}}